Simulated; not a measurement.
{"formula": "Ba5Co5O14", "space_group": "C2", "property": "band gap and magnetic moments under pressure", "method": {"name": "r²SCAN+U (U = 2.3 eV on Co), from cells of slightly less and more volume with the shape and atoms relaxed, at 0 K", "program": "dft", "known_error": "In our tests of r²SCAN on nine mostly stiff crystals without moments, the gap's dE/d ln V was on average 1.0 eV from the measured one and its dE/dP 7 meV per GPa, though a soft crystal's error per GPa can be many times that, and those tests say nothing of a magnet's slopes."}, "notes": ["The remaining notes are on the crystal's structure and ground state.", "In our tests on oxides, the gap in r²SCAN with a U missed measured ones by 0.5 eV on average, and was about as often too wide as too narrow.", "r²SCAN+U can choose the wrong magnetic order, or give one to a crystal that really has none.", "With a U, an order of the d orbitals can distort a crystal far more than it really does."], "caution": "The crystal's structure or ground state is in some doubt; see the notes after the results.", "structure": {"cell": {"a": 9.828, "b": 5.663, "c": 11.868, "beta": 90.02}, "sites": [["Ba", "2a", 0, 0, 0], ["Ba", "4c", 0.1661, 0.4843, 0.7713], ["Ba", "4c", 0.1678, 0.4814, 0.4195], ["Co", "2b", 0, 0.9814, 0.5], ["Co", "4c", 0.0025, 0.9827, 0.2916], ["Co", "4c", 0.1672, 0.4839, 0.1388], ["O", "4c", 0.0712, 0.2004, 0.6009], ["O", "4c", 0.0707, 0.763, 0.6019], ["O", "4c", 0.0798, 0.2315, 0.1981], ["O", "4c", 0.08, 0.7446, 0.191], ["O", "4c", 0.1485, 0.981, 0.3967], ["O", "4c", 0.1643, 0.9862, 0.8011], ["O", "4c", 0.168, 0.4636, 0.9928]], "relaxed_in": "r²SCAN+U (U = 2.3 eV on Co)", "starting_structure": "a calculated one from the Materials Project"}, "values": {"gap_slope_with_pressure_meV_per_GPa": -13.0, "gap_slope_with_log_volume_eV": 1.4, "least_direct_gap_slope_with_log_volume_eV": 1.34, "log_moment_slope_with_log_volume": 0.77, "hydrostatic_bulk_modulus_GPa": 108}, "ground_state": {"method": "r²SCAN+U", "program": "dft", "energy_above_hull_meV_per_atom": 2, "band_gap_eV": 1.23, "magnetic_order": "ferrimagnetic", "kind_of_order_is_decided_in_this_method": false}, "notes_on_the_results": {"notes": ["With 2% less and more volume (steps of 0.02 in ln V), and the shape and atoms relaxed, in the same magnetic order, the pressure changes by +2.26 and −2.05 GPa, which is a bulk modulus of 108 GPa. Each 1% of volume changes a by 0.37%, b by 0.36% and c by 0.27%, and the angles too.", "The r²SCAN+U gap changes by −29 meV when squeezed and by +27 meV when stretched, so dE/d ln V is 1.40 eV and dE/dP is −13.0 meV per GPa.", "The least direct gap changes by −27 meV when squeezed and by +27 meV when stretched, so its dE/d ln V is 1.34 eV and its dE/dP is −12.4 meV per GPa.", "The integral of the spin density's size, which is 0.52 μB per atom, changes by −1.59% when squeezed and by +1.47% when stretched, so d ln m/d ln V is 0.77. The net moment doesn't change.", "The remaining notes are on the crystal's structure and ground state.", "The crystal's relaxation began in space group P-3m1 with 24 atoms in the primitive cell, and didn't keep that symmetry.", "The magnetic order is undecided, since the lowest states are too close to rank with confidence."]}, "run_times": {"this_property": ["r²SCAN+U relaxation in a fixed cell, 7 runs (24 atoms, 120 k-points, spin-polarised): from 66 s (1 step) to 4.0 min (6 steps) on 16 vCPUs (AMD EPYC), summing to 19 min.", "r²SCAN+U single point with band energies, 3 runs (24 atoms, 120 k-points, spin-polarised): from 64 s (bands at 33 k-points) to 77 s (bands at 39 k-points) on 16 vCPUs (AMD EPYC), summing to 3.6 min.", "Together these used 6.1 vCPU-hours."]}}